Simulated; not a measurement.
{"formula": "Sr5Ca5Bi6", "space_group": "Amm2", "property": "band gap", "method": {"name": "HSE06, without phonons or spin–orbit coupling", "program": "dft", "known_error": "In our tests HSE06 closed several narrow gaps, of up to 0.3 eV, and an optical one of 0.75 eV. A zero can also be false where the real crystal has a lower symmetry."}, "caution": "The crystal's structure or ground state is in some doubt; see the notes after the results.", "values": {"band_gap_eV": 0.0}, "structure": {"cell": {"a": 7.172, "b": 16.32, "c": 9.487}, "sites": [["Sr", "2a", 0, 0, 0], ["Sr", "4d", 0, 0.1245, 0.3783], ["Sr", "4e", 0.5, 0.1255, 0.127], ["Ca", "2b", 0.5, 0, 0.5084], ["Ca", "8f", 0.25, 0.1663, 0.7512], ["Bi", "2a", 0, 0, 0.6468], ["Bi", "2b", 0.5, 0, 0.8551], ["Bi", "4d", 0, 0.1971, 0.056], ["Bi", "4e", 0.5, 0.1924, 0.4514]], "relaxed_in": "r²SCAN+rVV10", "starting_structure": "a calculated one from the Alexandria database"}, "ground_state": {"method": "r²SCAN+rVV10", "program": "dft", "energy_above_hull_meV_per_atom": 15, "band_gap_eV": 0.0, "band_gap_with_spin_orbit_eV": 0.0, "magnetic_order": "ferromagnetic", "kind_of_order_is_decided_in_this_method": false}, "notes_on_the_results": {"notes": ["The valence and conduction bands overlap, by at least 0.16 eV.", "It isn't counted as a half-metal in HSE06: the majority spin has a gap of 0.19 eV, but the Fermi level lies at or beyond its lower edge.", "The remaining notes are on the crystal's structure and ground state.", "The magnetic order is undecided, since a rougher run with opposed spins, which are slight within the atomic spheres, ended near or below parallel spins and wasn't followed up. DFT often gives a metal weak moments that the real one lacks, so this one's may not be real.", "The ground state's bands, in r²SCAN+rVV10, touch or overlap only slightly, and that functional can close a real gap."]}, "run_times": {"this_property": ["HSE06 single point with band energies (16 atoms, 36 k-points, bands at 5 k-points, spin-polarised): 64 s on 32 vCPUs (AMD EPYC)."]}}